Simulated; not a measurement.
{"formula": "MnTiS4", "space_group": "P2/m", "property": "altermagnetism and spin splitting", "method": {"name": "r²SCAN+rVV10", "program": "dft", "known_error": "Its classing of a given order agreed with a second analysis for all 137 antiferromagnets in our tests, so it is as sure as the calculated order and structure."}, "notes": ["The remaining notes are on the crystal's structure and ground state.", "r²SCAN+rVV10 can choose the wrong magnetic order, or give one to a crystal that really has none."], "caution": "The crystal's structure or ground state is in some doubt; see the notes after the results.", "values": {"is_altermagnet": false, "largest_spin_moment_within_a_sphere_μB": 2.92}, "structure": {"cell": {"a": 5.794, "b": 3.376, "c": 6.183, "beta": 107.85}, "sites": [["Mn", "1a", 0, 0, 0], ["Ti", "1e", 0.5, 0.5, 0], ["S", "2m", 0.2486, 0, 0.7627], ["S", "2n", 0.2314, 0.5, 0.2312]], "relaxed_in": "r²SCAN+rVV10", "starting_structure": "a calculated one from the Alexandria database"}, "ground_state": {"method": "r²SCAN+rVV10", "program": "dft", "energy_above_hull_meV_per_atom": 32, "magnetic_order": "antiferromagnetic"}, "notes_on_the_results": {"notes": ["In the calculated order, spins are parallel out to 3.38 Å, and opposed in all of the Mn–Mn pairs at 5.79 Å and in all at 6.18 Å. The real crystal's pattern can be another.", "It isn't an altermagnet, since a translation takes one spin's atoms to the other's, which makes the two spins' bands the same at every k-point. None of the orders that were searched is one.", "The remaining notes are on the crystal's structure and ground state.", "Calculated moments can open a gap as narrow as this crystal's in one that is really a metal, as r²SCAN's do in TaSe₂, though a real gap may also be wider."]}}